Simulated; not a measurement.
{"formula": "Ba8PdAu2", "space_group": "C2/m", "property": "Bader charges", "method": {"name": "r²SCAN, with Bader's analysis of the density", "program": "our DFT code", "known_error": "In our tests on over 100 crystals, our DFT code's and VASP's mean charges of an element differed by 0.01 e in the median, and by about 0.3 e at most, in perchlorates, where our DFT code's match a calculation with all the electrons."}, "notes": ["Sites are numbered by element in the order of the structure's list, and are given only where an element's atoms differ by 0.05 e or more.", "A Bader charge is not an oxidation state: in a salt it's usually smaller, and in an alloy it also counts how the atoms share the space.", "Our own script averages the atoms' charges, and gives any maximum of the density on a bond between two like atoms of a non-metal or metalloid to those atoms.", "Electrons between the atoms, as in an electride, count as an atom's unless the density has a maximum there.", "The values leave out spin–orbit coupling."], "values": {"mean_charges_e": {"Ba": 0.72, "Pd": -1.9, "Au": -1.92}, "charges_of_unlike_sites_e": {"Ba1": 0.56, "Ba2": 0.7, "Ba3": 0.81}, "mean_basin_volumes_Å3": {"Ba": 47.8, "Pd": 48.4, "Au": 54.5}}, "structure": {"cell": {"a": 14.066, "b": 10.172, "c": 7.953, "beta": 108.28}, "sites": [["Ba", "4i", 0.1357, 0, 0.7523], ["Ba", "4i", 0.4259, 0, 0.2413], ["Ba", "8j", 0.1457, 0.2062, 0.2512], ["Pd", "2a", 0, 0, 0], ["Au", "4i", 0.3105, 0, 0.5422]], "relaxed_in": "r²SCAN", "starting_structure": "a calculated one from the Alexandria database"}, "ground_state": {"method": "r²SCAN", "program": "our DFT code", "energy_above_hull_meV_per_atom": 23, "magnetic_order": "none"}, "run_times": {"this_property": ["Our DFT code, r²SCAN single point with Bader charges (11 atoms, 175 k-points): 25 s on 16 vCPUs (AMD EPYC)."]}}